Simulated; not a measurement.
{"formula": "ZnAlON", "space_group": "Pmc2_1", "property": "point defect", "of": {"defect": "N on O's site"}, "method": {"name": "HSE06 supercell at one k-point, with the atoms held where r²SCAN left them after a search in PBEsol, and corrected for its size", "program": "VASP 6.6.1, with our DFT code for the band gap and the permittivities, and pydefect 0.10.1 for the correction"}, "notes": ["Charges from +1 to −1 were calculated, in a supercell of 64 atoms whose images lie 9.8 Å apart. There, at one mean-value k-point, away from Γ, VASP relaxed eight defect structures with PBEsol, and then, with r²SCAN, the best at each charge that the defect held. A relaxation stops, often at its first step in the second functional, once it is predicted to gain under 4 meV more in the first or 8 meV in the second, and that gain is counted. One that runs out of steps may have up to 50 meV left. The size correction (after Kumagai and Oba) uses a static permittivity of 8.4 to 10.0 by axis.", "Only the nearest neighbours are listed, so longer bonds may be left out.", "The remaining notes are on the crystal's structure and ground state.", "The gap of an oxide of Zn, Cd, In or tetravalent Sn in r²SCAN is often half the real one."], "caution": "Some of these results are doubtful; see the notes after them.", "structure": {"cell": {"a": 3.146, "b": 5.514, "c": 5.084}, "sites": [["Zn", "2a", 0, 0.1504, 0], ["Al", "2b", 0.5, 0.3352, 0.4872], ["O", "2b", 0.5, 0.3609, 0.8456], ["N", "2a", 0, 0.1899, 0.3849]], "relaxed_in": "r²SCAN", "starting_structure": "a calculated one from the Open Quantum Materials Database"}, "values": {"host_band_gap_eV": 3.44, "stable_charges": [0, -1], "transition_levels": [{"charges": "0/-1", "above_valence_band_eV": 0.88, "below_conduction_band_eV": 2.57}]}, "ground_state": {"method": "r²SCAN", "program": "our DFT code", "energy_above_hull_meV_per_atom": 0, "magnetic_order": "none"}, "notes_on_the_results": {"notes": ["VASP then ran HSE06 on three of the defect's structures and on the perfect cell, with the atoms held. Those are the states that were stable in r²SCAN or might become so, and the hybrid hasn't tested any other charge. The valence-band top is the perfect cell's highest level, moved by r²SCAN's step from its k-point to the true top, and the gap of 3.4 eV is HSE06's by our DFT code.", "As the Fermi level rises through the gap, the defect's charge goes from 0 to −1. (0/−1) lies 0.88 eV above the valence-band top and 2.57 eV below the conduction-band bottom. No positive state was found to be stable in the gap.", "Counting from the valence-band top, the study from r²SCAN's energies, in the same gap, has (0/−1) at 1.20 eV.", "At a charge of −1, it has 2 Al at 1.82 Å and 2 Zn at 1.96 Å, where O had 2 Al at 1.83 Å and 2 Zn at 2.11 Å. At a charge of 0, with one unpaired electron and 49% of the atoms' spin on one N, it has 2 Al at 1.86 Å and 2 Zn at 2.03 Å, where O had 2 Al at 1.83 Å and 2 Zn at 2.11 Å.", "HSE06 often makes so wide a gap too narrow, by a few tenths of an eV or, in the widest, by over 2 eV, so levels may lie further from one edge or both than is given, and one just inside the true gap may be missed."], "on_the_method": {"known_error": "This sort of defect wasn't checked systematically, but donors' levels deeper than 0.1 eV were 0.3 eV from measured ones on average, and anion vacancies' 0.5 eV."}}, "run_times": {"this_property": ["Our DFT code, r²SCAN single point (8 atoms, 108 k-points): 6 s on 4 vCPUs (AMD EPYC).", "Our DFT code, HSE06 single point with band energies (8 atoms, 108 k-points, bands at 4 k-points): 34 s on 16 vCPUs (AMD EPYC).", "Our DFT code, r²SCAN single point with band energies (8 atoms, 250 k-points, bands at 4 k-points): 9 s on 4 vCPUs (AMD EPYC).", "Our DFT code, r²SCAN DFPT Γ-point phonons, permittivity and Born charges with their ground state (8 atoms, 168 k-points, further k-points of its own for the field's response): 18 s on 16 vCPUs (AMD EPYC).", "pydefect, finite-size charge corrections, 13 runs: 2 to 3 s each on 4 vCPUs (AMD EPYC), summing to 32 s.", "Its runs, timed or not, include those on the perfect crystal, and the semilocal search for the defect's structures."]}}